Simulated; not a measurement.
{"formula": "SrMnFeP2", "space_group": "I-4m2", "property": "optical response and colour of a metal", "method": {"name": "r²SCAN", "program": "dft", "known_error": "In our tests on 21 metals, its reflectance near 633 nm missed the measured one by 4 percentage points in the median, but by 19 to 28 in copper, TiN and AuAl₂, and in an earlier test by 38 in VN."}, "notes": ["The spectrum is that of independent particles, without local fields or spin–orbit coupling. The free electrons' damping isn't calculated, but taken as 0.1 eV. The transitions between bands are smeared by 0.1 eV, and their lifetimes, which would smooth peaks and dips, are left out.", "A reflectance is a flat surface's at normal incidence, and the colour is that of its mirror reflection in daylight. They and ε are means over polarisations. The film is free-standing and has that mean ε, and the sunlight is AM1.5G. The sphere is far smaller than the wavelength, and a value for a range is a mean over photon energy.", "These are the figures of the magnetic order that is given, and can change much with that order. The plasma energy and colour can be far off if the moments are false.", "The remaining notes are on the crystal's structure and ground state.", "r²SCAN puts the magnetic metals Cr, Fe and Co too low in energy beside many of their compounds, so one that has been made can seem unstable, most of all where that element is among its competing phases.", "r²SCAN can give a metal moments that are too large, or that the real one lacks, and can choose the wrong order."], "caution": "Some of these results are doubtful; see the notes after them.", "values": {"unscreened_plasma_energy_of_free_electrons_eV": null, "polarisation_of_plasmon_and_onset": "none, as they are those of the mean ε", "lowest_plasmon_eV": null, "interband_onset_eV": null, "reflectance_percent": {"450 nm": 34, "550 nm": 41, "633 nm": 42, "650 nm": 43}, "permittivity_at_633_nm": {"ε1": 7.4, "ε2": 14}, "interband_ε2": {"0.5 eV": 9.9, "0.75 eV": 12, "1 eV": 13, "1.25 eV": 9.8, "1.5 eV": 12, "2 eV": 14, "3 eV": 9.1, "5 eV": 7.8}, "colour_CIELAB": {"L*": 70, "a*": -1, "b*": 7, "C*": 7}, "sunlight_absorbed_by_an_opaque_piece_percent": 60, "daylight_through_a_10_nm_film_percent": 34, "width_of_hyperbolic_range_eV": 0.0, "absorption_of_a_small_sphere_in_water_um2_per_um3": {"400 to 700 nm": 16, "700 to 1350 nm": 4.7}, "mean_interband_ε2_from_800_to_2500_nm": 11}, "structure": {"cell": {"a": 3.915, "c": 12.118}, "sites": [["Sr", "2a", 0, 0, 0], ["Mn", "2c", 0, 0.5, 0.25], ["Fe", "2d", 0, 0.5, 0.75], ["P", "4e", 0, 0, 0.3562]], "relaxed_in": "r²SCAN", "starting_structure": "a calculated one from the Open Quantum Materials Database"}, "ground_state": {"method": "r²SCAN", "program": "dft", "energy_above_hull_meV_per_atom": 53, "magnetic_order": "ferrimagnetic"}, "notes_on_the_results": {"notes": ["In this method it is a semimetal, whose few free carriers depend on how the Fermi level is smeared. Their plasma energy comes out about 1.4 eV, which is too rough to count as a value, and the plasmon gets none either.", "Up to 8 eV, the mean ε₂ of the transitions between bands has local peaks of 14 at 0.9 eV, 14 at 1.9 eV and 8.2 at 5.8 eV. It is already over 1 at 0.3 eV, the lowest energy that is looked at, so no onset is given.", "At 633 nm, depending on the polarisation, it reflects 40% across c and 46% along c, a contrast of 6 points.", "The absorption of a small sphere of it in water has no strong, clear peak between 0.5 and 5 eV, but rises to 38 μm² per μm³ by 5 eV. The sphere's plasmon needs ε₁ near −3.5 and a small ε₂.", "From 5.93 eV to 6.26 eV, ε₁ is negative for one polarisation and positive for another, and that is the widest of several such stretches. But to count as hyperbolic it has to be larger in size than ε₂ in both, and no such range is 0.05 eV wide. Within that stretch it comes nearest at 6.05 eV, where ε is 1.1 + 6.8i across c and −1.7 + 9.7i along c."]}, "run_times": {"this_property": ["r²SCAN single point with independent-particle optics (5 atoms, 1,176 k-points, 70 bands, k·p interpolation between the k-points, spin-polarised): 2.0 min on 4 vCPUs (AMD EPYC)."]}}